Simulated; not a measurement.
{"material": "amorphous SiO₂/largely crystalline HfO₂ with an oxide layer of 75% Nb and 25% Ac", "family": "dipole layers between amorphous silica and largely crystalline hafnia", "design": {"dopant": "Ac", "codopant": "Nb", "share": 75}, "added_cations_1e14_per_cm2": {"Ac": 1.81, "Nb": 5.44}, "method": "Learned potentials made this structure. NEP89 quenched the two films, and PET-MAD relaxed them, and then, with every mass set to 25 u, melted the middle of the stack at 5000 K, held it at 3200 K for 4.5 ps, cooled it to 1400 K in 9 ps and then to 100 K, and relaxed it. r²SCAN at 500 eV (PAW, Γ point, dipole correction) then relaxed it for up to 12 steps, towards 0.12 eV/Å. Atoms tagged 0 stayed where the potentials put them, and those tagged 2 moved as one body. The undoped stacks' and crystalline oxides' values were calculated beforehand in the DFT code, with the same PAW files. A threshold shift is the vacuum step of a blank, which is the same stack with a layer of HfO₂, less this stack's.", "check_against_measurements": "This method missed its check: for six elements, differences between mean shifts were 0.32 V off, where 0.25 was allowed and predicting no change gives 0.44. That supports a large change's direction, and not its size. The other quantities are unchecked. No measured shift was compared for Ac. No measured shift was compared for Nb.", "limits": "There is no silicon channel, gate metal or fixed charge, and the layer was put at the interface by hand. The potentials have no explicit long-range electrostatics. PET-MAD's energies favour large dipoles more than r²SCAN's do, so it probably exaggerates differences between layers. The slab's free faces can set its gap. The melt's height is fixed by an assumed volume for each oxide, which the added thickness mostly repeats.", "note": "This is one small glass. Its step scatters from glass to glass by 0.6 to 1.2 V, depending on the layer, so only the mean of many is a prediction. A state's shares are as the DFT code divides it among the atoms, and another division would give other shares.", "zero_of_the_shifts": "The blank only adds HfO₂ to HfO₂, which should shift nothing, yet its vacuum step lies 0.26 ± 0.05 V from that of the stack with no layer, for an unknown cause. So the zero of these shifts is unsure by about that much, and those from the blank were mostly more negative than the measured ones. This layer's mean shift is negative from the blank and positive from the stack with no layer, so the calculation doesn't show which way it moves a threshold.", "threshold_shift_of_all_cells_V": {"mean": -0.181, "standard_error": 0.074, "cells": 128, "mean_from_the_stack_with_no_layer": 0.084}, "r2SCAN": {"vacuum_step_hafnia_less_silica_eV": -1.507, "slab_gap_eV": 3.553, "highest_filled_state_shares": {"O": 0.95, "Si": 0.03, "Hf": 0.0, "Nb": 0.02, "Ac": 0.0}, "lowest_empty_state_shares": {"O": 0.33, "Si": 0.01, "Hf": 0.02, "Nb": 0.63, "Ac": 0.01}, "threshold_shift_V": 0.112, "largest_force_left_eV_per_angstrom": 0.083, "dopants": {"Ac": {"effective_coordination_number": 6.04, "oxygen_bond_angstrom": 2.53, "share_of_its_oxygens_on_Si": 0.42, "share_of_its_oxygens_on_Hf": 0.17}, "Nb": {"effective_coordination_number": 4.74, "oxygen_bond_angstrom": 1.93, "share_of_its_oxygens_on_Si": 0.26, "share_of_its_oxygens_on_Hf": 0.35}}, "Si_O_Si_bridges": 44, "oxygens_on_one_Si": 8, "O_O_bonds": 0}, "structure_from_the_learned_potentials": {"cell_angstrom": [10.5, 10.5, 30.0], "elements": "O O Si O Si O O O O O Si Si O O O O O O O Si O O Si O O O O O Si O O O O Si O Si O Si O O Si O O O Si O O O Si O Si Si Si Si Si O O O O O O O O O Si Si Si Si O Si O Si O O O Hf O O O O O O O Hf Hf O O O O O Hf Hf O O O O O O Hf Hf O O Hf O Hf O O Hf Hf O Hf Hf O O Hf O Hf O O Hf O O O O O O Hf O Hf O O Hf O O O Hf O Hf Hf O O Hf Hf O O O O O Nb Nb O O O O O O O O Ac O Nb O Nb O O O O Nb Nb Ac", "tags": "11101100100001111100010011001010101110101001101101000000001100000111111121221212111222211121221111211111122112211222122221212222112211121122211211111111111111111111111111", "positions_angstrom": [[2.279, 4.087, 12.567], [10.089, 3.919, 9.17], [1.502, 0.639, 9.494], [2.556, 7.418, 8.809], [1.4, 9.851, 13.776], [7.849, 4.41, 12.561], [2.048, 0.667, 7.982], [3.734, 3.728, 6.049], [1.361, 9.581, 9.963], [0.396, 8.59, 7.765], [4.088, 7.032, 8.459], [5.14, 9.681, 6.93], [4.251, 5.845, 7.371], [2.539, 10.184, 12.644], [5.064, 0.042, 11.606], [8.87, 2.532, 11.033], [0.253, 7.14, 9.795], [0.495, 5.982, 12.024], [7.866, 5.01, 7.66], [4.957, 4.532, 6.733], [5.914, 10.472, 8.131], [0.02, 1.342, 9.437], [1.022, 4.642, 8.622], [4.654, 8.32, 7.669], [7.601, 0.108, 10.109], [6.299, 8.7, 10.228], [7.579, 8.41, 7.96], [7.849, 2.363, 8.399], [8.425, 2.843, 12.56], [9.134, 9.117, 5.888], [9.722, 2.873, 13.569], [1.551, 3.405, 7.71], [7.006, 4.357, 10.018], [1.189, 8.236, 9.113], [9.587, 8.406, 11.688], [9.977, 6.941, 11.166], [6.086, 6.109, 11.897], [7.139, 3.821, 8.479], [3.219, 6.35, 11.759], [9.204, 5.132, 5.517], [1.911, 5.334, 11.58], [6.347, 9.361, 5.854], [3.873, 10.435, 6.257], [1.881, 4.933, 9.968], [6.6, 9.919, 11.317], [7.524, 7.031, 5.773], [4.739, 4.068, 14.001], [0.606, 8.452, 13.662], [2.306, 0.413, 6.399], [2.684, 1.176, 10.517], [7.704, 5.474, 6.111], [7.001, 9.549, 8.955], [0.225, 5.644, 5.904], [2.143, 3.384, 6.169], [7.676, 8.526, 6.335], [5.615, 3.677, 7.95], [6.231, 4.824, 5.704], [2.024, 1.841, 5.665], [4.849, 6.426, 9.72], [7.25, 1.925, 13.103], [0.423, 7.21, 5.448], [0.58, 5.734, 7.498], [1.295, 9.807, 5.733], [1.266, 4.502, 5.34], [0.193, 8.676, 6.173], [4.636, 5.789, 11.162], [7.398, 5.272, 11.266], [9.339, 2.489, 9.481], [8.576, 6.239, 10.85], [3.847, 3.595, 12.737], [4.516, 4.17, 11.337], [3.552, 0.664, 11.828], [9.104, 6.936, 22.826], [7.478, 3.825, 15.333], [7.354, 9.689, 24.599], [5.607, 8.4, 24.22], [3.831, 0.313, 20.919], [2.109, 4.416, 22.636], [0.37, 8.273, 20.859], [3.858, 2.006, 24.658], [3.766, 1.701, 17.083], [9.209, 5.317, 18.87], [7.364, 3.024, 20.784], [9.111, 3.158, 24.224], [0.356, 0.572, 23.125], [5.612, 4.408, 22.639], [0.36, 2.006, 24.653], [7.442, 9.637, 12.694], [6.508, 10.218, 16.074], [9.095, 2.691, 18.903], [9.105, 8.401, 24.218], [9.045, 9.323, 20.461], [3.852, 9.691, 24.594], [7.356, 7.249, 24.646], [3.739, 9.644, 16.993], [2.116, 5.486, 19.063], [3.818, 3.055, 20.786], [3.834, 5.534, 21.04], [7.356, 5.817, 23.119], [7.234, 1.623, 19.313], [5.157, 8.134, 18.772], [0.447, 0.933, 17.16], [5.576, 9.412, 20.503], [9.301, 7.857, 18.974], [2.111, 9.417, 20.481], [3.853, 7.251, 24.645], [3.856, 4.446, 24.591], [2.075, 4.081, 20.54], [0.38, 1.584, 19.166], [0.352, 9.692, 24.59], [3.855, 5.82, 23.119], [3.762, 6.764, 19.461], [7.395, 0.265, 20.957], [7.36, 2.004, 24.66], [3.857, 0.572, 23.132], [0.358, 4.447, 24.587], [0.435, 6.789, 19.447], [5.61, 9.659, 22.641], [2.107, 6.939, 22.822], [5.611, 3.155, 24.226], [2.109, 1.687, 22.837], [5.152, 7.45, 15.848], [5.606, 6.933, 22.829], [0.32, 5.535, 21.002], [2.104, 9.662, 22.636], [9.109, 4.412, 22.636], [2.109, 3.158, 24.222], [5.609, 1.684, 22.844], [3.885, 1.642, 19.265], [7.44, 5.627, 17.103], [9.107, 1.687, 22.84], [7.358, 0.57, 23.132], [7.449, 5.566, 20.856], [8.769, 0.035, 18.684], [0.066, 0.334, 13.842], [2.105, 8.403, 24.215], [3.829, 8.257, 20.859], [5.607, 4.237, 20.539], [0.355, 5.822, 23.114], [7.361, 4.445, 24.594], [9.1, 9.662, 22.639], [9.097, 4.119, 20.544], [7.502, 6.701, 18.927], [0.357, 7.251, 24.641], [2.198, 9.932, 15.177], [2.199, 0.214, 18.841], [7.324, 8.38, 17.508], [7.172, 2.368, 17.335], [2.334, 0.574, 16.692], [10.368, 1.97, 15.106], [1.711, 1.971, 15.285], [0.273, 0.279, 20.743], [9.978, 3.525, 16.32], [5.548, 2.803, 19.104], [2.06, 2.691, 18.995], [0.317, 3.003, 20.75], [3.889, 1.962, 12.784], [5.532, 5.673, 19.107], [6.503, 5.871, 14.623], [8.383, 7.248, 13.873], [5.377, 8.836, 16.974], [7.262, 8.25, 20.429], [9.146, 8.813, 13.496], [5.638, 0.255, 18.974], [9.296, 8.992, 15.622], [2.071, 7.966, 19.0], [8.715, 1.055, 15.708], [8.29, 3.874, 17.049], [8.345, 9.966, 16.779], [5.978, 1.939, 15.009]]}, "structure_after_r2SCAN": {"cell_angstrom": [10.5, 10.5, 30.0], "elements": "O O Si O Si O O O O O Si Si O O O O O O O Si O O Si O O O O O Si O O O O Si O Si O Si O O Si O O O Si O O O Si O Si Si Si Si Si O O O O O O O O O Si Si Si Si O Si O Si O O O Hf O O O O O O O Hf Hf O O O O O Hf Hf O O O O O O Hf Hf O O Hf O Hf O O Hf Hf O Hf Hf O O Hf O Hf O O Hf O O O O O O Hf O Hf O O Hf O O O Hf O Hf Hf O O Hf Hf O O O O O Nb Nb O O O O O O O O Ac O Nb O Nb O O O O Nb Nb Ac", "tags": "11101100100001111100010011001010101110101001101101000000001100000111111121221212111222211121221111211111122112211222122221212222112211121122211211111111111111111111111111", "positions_angstrom": [[2.175, 4.073, 12.525], [10.092, 3.912, 9.153], [1.457, 0.634, 9.473], [2.556, 7.418, 8.809], [1.24, 9.802, 13.694], [7.78, 4.396, 12.513], [2.048, 0.667, 7.982], [3.734, 3.728, 6.049], [1.34, 9.581, 9.96], [0.396, 8.59, 7.765], [4.088, 7.032, 8.459], [5.14, 9.681, 6.93], [4.251, 5.845, 7.371], [2.44, 10.168, 12.629], [4.964, 0.008, 11.576], [8.851, 2.533, 10.979], [0.24, 7.142, 9.775], [0.418, 5.987, 11.987], [7.866, 5.01, 7.66], [4.957, 4.532, 6.733], [5.914, 10.472, 8.131], [-0.024, 1.316, 9.382], [1.022, 4.642, 8.622], [4.654, 8.32, 7.669], [7.564, 0.105, 10.121], [6.244, 8.703, 10.196], [7.579, 8.41, 7.96], [7.849, 2.363, 8.399], [8.294, 2.821, 12.466], [9.134, 9.117, 5.888], [9.571, 2.82, 13.498], [1.551, 3.405, 7.71], [6.948, 4.339, 10.006], [1.189, 8.236, 9.113], [9.463, 8.406, 11.592], [9.906, 6.941, 11.113], [6.016, 6.08, 11.873], [7.139, 3.821, 8.479], [3.167, 6.34, 11.753], [9.204, 5.132, 5.517], [1.841, 5.347, 11.566], [6.347, 9.361, 5.854], [3.873, 10.435, 6.257], [1.871, 4.948, 9.957], [6.519, 9.924, 11.292], [7.524, 7.031, 5.773], [4.592, 4.07, 13.948], [0.486, 8.387, 13.548], [2.306, 0.413, 6.399], [2.608, 1.191, 10.508], [7.704, 5.474, 6.111], [7.001, 9.549, 8.955], [0.225, 5.644, 5.904], [2.143, 3.384, 6.169], [7.676, 8.526, 6.335], [5.615, 3.677, 7.95], [6.231, 4.824, 5.704], [2.024, 1.841, 5.665], [4.826, 6.411, 9.719], [7.093, 1.89, 12.906], [0.423, 7.21, 5.448], [0.58, 5.734, 7.498], [1.295, 9.807, 5.733], [1.266, 4.502, 5.34], [0.193, 8.676, 6.173], [4.569, 5.753, 11.14], [7.343, 5.272, 11.236], [9.324, 2.488, 9.442], [8.524, 6.212, 10.771], [3.731, 3.57, 12.683], [4.422, 4.138, 11.292], [3.458, 0.638, 11.804], [8.783, 6.942, 22.658], [7.348, 3.812, 15.199], [7.033, 9.694, 24.431], [5.286, 8.406, 24.052], [3.518, 0.314, 20.77], [1.787, 4.422, 22.468], [0.068, 8.271, 20.698], [3.537, 2.012, 24.49], [3.474, 1.723, 16.988], [8.931, 5.309, 18.702], [7.058, 3.044, 20.62], [8.789, 3.163, 24.056], [0.035, 0.578, 22.957], [5.291, 4.414, 22.471], [0.039, 2.012, 24.485], [7.324, 9.588, 12.668], [6.276, 10.186, 15.927], [8.808, 2.691, 18.779], [8.784, 8.406, 24.05], [8.732, 9.321, 20.309], [3.53, 9.696, 24.426], [7.034, 7.254, 24.478], [3.518, 9.69, 16.932], [1.813, 5.494, 18.897], [3.507, 3.068, 20.636], [3.516, 5.551, 20.867], [7.035, 5.823, 22.952], [6.927, 1.635, 19.159], [4.9, 8.122, 18.623], [0.16, 0.908, 17.013], [5.271, 9.407, 20.338], [8.988, 7.857, 18.837], [1.802, 9.409, 20.325], [3.532, 7.256, 24.478], [3.535, 4.451, 24.423], [1.766, 4.097, 20.368], [0.077, 1.588, 19.03], [0.03, 9.697, 24.422], [3.533, 5.825, 22.952], [3.458, 6.772, 19.28], [7.087, 0.275, 20.806], [7.039, 2.01, 24.492], [3.536, 0.578, 22.964], [0.037, 4.453, 24.419], [0.134, 6.803, 19.276], [5.289, 9.664, 22.473], [1.786, 6.944, 22.654], [5.289, 3.16, 24.058], [1.788, 1.692, 22.669], [4.848, 7.49, 15.666], [5.285, 6.938, 22.661], [0.011, 5.546, 20.834], [1.782, 9.668, 22.468], [8.787, 4.417, 22.468], [1.788, 3.164, 24.054], [5.288, 1.689, 22.676], [3.585, 1.651, 19.133], [7.15, 5.592, 16.989], [8.786, 1.693, 22.672], [7.036, 0.575, 22.965], [7.146, 5.579, 20.685], [8.48, 0.04, 18.55], [-0.114, 0.257, 13.738], [1.784, 8.408, 24.047], [3.522, 8.256, 20.685], [5.294, 4.245, 20.371], [0.034, 5.827, 22.946], [7.04, 4.45, 24.426], [8.779, 9.668, 22.471], [8.8, 4.128, 20.385], [7.196, 6.701, 18.764], [0.035, 7.257, 24.474], [1.945, 9.843, 15.143], [1.885, 0.22, 18.716], [7.052, 8.37, 17.362], [6.926, 2.362, 17.194], [2.083, 0.558, 16.595], [10.153, 1.902, 15.019], [1.504, 1.897, 15.162], [-0.036, 0.286, 20.604], [9.764, 3.45, 16.242], [5.241, 2.807, 18.956], [1.75, 2.698, 18.848], [0.017, 3.006, 20.607], [3.783, 1.939, 12.756], [5.216, 5.665, 18.939], [6.317, 5.878, 14.547], [8.289, 7.182, 13.77], [5.123, 8.838, 16.816], [6.956, 8.261, 20.279], [9.023, 8.758, 13.417], [5.34, 0.264, 18.837], [9.125, 8.937, 15.568], [1.765, 7.984, 18.833], [8.456, 0.996, 15.531], [8.076, 3.863, 16.929], [8.115, 9.937, 16.644], [5.821, 1.92, 14.872]]}, "run_times": ["melt and quench of 2 cells with the learned potential PET-MAD, 64 runs (170 atoms): 3,037 to 6,193 s each on 4 vCPUs (AMD EPYC, Intel Xeon).", "r²SCAN relaxation, 128 runs (170 atoms): 350 to 2,711 s each on 16 vCPUs (AMD EPYC, Intel Xeon).", "HSE06 single point, 4 runs (170 atoms): 1,071 to 3,193 s each on 16 vCPUs (AMD EPYC, Intel Xeon)."]}